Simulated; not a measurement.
{"stack_from_the_bottom_up": "Ru(0001) | Zr-terminated ZrSi(010)", "subject": "The electrical resistance and the adhesion of a clean, sharp join of two conductors, as at the floor of a via in a chip's wiring.", "series": ["Sharp joins with Ru(0001) (what changes is the other conductor, and with it the match of the lattices)", "Sharp joins with Zr-terminated ZrSi(010) (what changes is the other conductor, and with it the match of the lattices)"], "method": {"structure": "Plane-wave PAW r²SCAN in our DFT code, at 0 K, with a smooth cutoff centred on 450 eV and no spin–orbit coupling. The slab has 145 atoms and 97 Å², with vacuum beyond it and a dipole correction. Its crystals share one plane lattice, at which each bulk was relaxed along the normal. Each lead's outer planes keep that bulk's spacing, and the upper ones move as one block. The rest was relaxed with 10 k-points in the plane and 0.2 eV of Gaussian smearing, without spin.", "search": "The learned potentials PET-MAD-XS and PET-MAD proposed forms, in 450 relaxations and short anneals. Those varied each crystal's translation and twin, and the number of each lead's atoms at its face (by whole formula units), which come from or go to its bulk. 2 of 2 independent searches ended within 0.01 J/m² of PET-MAD's lowest. r²SCAN relaxed 6 forms, and the lowest that kept both leads' crystals whole is given. The faces, their terminations and orientation, and the repeat were chosen, and not searched. The interfaces were kept sharp, so mixing and reaction weren't tried.", "resistance": "Landauer transmission at zero bias between two semi-infinite perfect crystals, from plane-wave PAW DFT in our DFT code, in r²SCAN, PBEsol and LAK (the meta-GGA of Lebeda, Aschebrock and Kümmel), all on one structure. The junction's potential comes from a slab of 297 atoms, with about 15 Å or more of each crystal, k-points that span 38 Å or more, a Gaussian smearing of 0.1 eV and no search for lower electronic states. Each crystal's potential comes from a bulk run of its own. The plane waves fade out smoothly around 450 eV in r²SCAN, 360 eV in PBEsol and 570 eV in LAK. The conductance per area, G, is averaged over the electrons' energies at 300 K, with the atoms at rest, and is summed over 50 inequivalent k-points in r²SCAN, on a fixed mesh of 12×8. With G₁ and G₂ the perfect crystals' ballistic conductances, the specific resistance is 1/G − (1/G₁ + 1/G₂)/2, a formula that takes the arriving electrons' directions to be randomised. 1 fΩ m² is 10⁻¹⁵ Ω m².", "adhesion": "The work of adhesion parts two materials. A bare lead is left with a perfect, pure face, for which any atoms come from or go to its bulk. Each half keeps the stack's plane lattice, and was shaken and relaxed by r²SCAN, with no search for reconstructions. The energies are single points with 18 k-points and 0.15 eV of smearing, extrapolated to none, each with a search for lower electronic states, which tries other magnetic orders in r²SCAN only. PBEsol and RPBE use r²SCAN's structures, scaled evenly to their own mean volume of the two leads."}, "checks_and_errors": {"resistance": "This method missed its lab check. On sharp joins of 27 pairs of elemental metals, the main method differed from the resistances measured in cold, mostly sputtered multilayers by a factor of 1.8 on average, with 16 too high, and several off by over threefold. A magnet counted by a quarter of the sum of its two spins' resistances. Without the 4 pairs that mix most in those samples the mean factor was 1.6. Where two pairs' measurements differ by over 75%, it ordered them rightly 83% of the time. Through a layer of h-BN it was many orders of magnitude under the one measurement, whose transferred sheet may not have been in clean contact. We found no usable measurement for a conducting liner, a residue or a compound's join. As a second code, SIESTA with TBtrans repeated 88 of our smaller junctions in PBEsol, on the same structures and by the same formula. Of those, 53 had a liner or residue, and 81 were drawn at random. It gave no result on 2 more. It hadn't finished 2 more. Our DFT code's whole resistance differed from SIESTA's by a median 1.9%, and by at most 17%.", "adhesion": "Works of adhesion missed our lab check, on 12 similar pairs, nearly all with Cu. Clean cells at 0 K differed from the measurements, most of which were made hot, by 99% of their size on average (10 too high).", "our_tests_of_these_stacks": "In 12 stacks, longer leads with refined k-points moved the resistance by under 4%, but by 9% through graphene. In eight, denser k-points moved the work by under 1%. Relaxing 4 Å more of each lead moved the work by up to 3%, and the resistance by up to 4% in six joins and by 5, 9 and 21% through three crystalline films. In 12 joins drawn at random, a search of twice the effort from another seed found a form over 0.01 J/m² lower once, by 0.02 J/m². Another orientation can change both values far more. ", "limits": "A real join is often rough, mixed or contaminated. A small repeat has no widely spaced misfit dislocations, and fixes the crystals' orientation and strain."}, "layers_in_r²SCAN": {"lower Ru": {"crystal": "hcp", "surface_cells": 15, "principal_strains_in_the_plane_percent": [2.1, 0.1], "strain_along_the_normal_percent": -0.6}, "upper ZrSi": {"crystal": "CrB type", "surface_cells": 7, "principal_strains_in_the_plane_percent": [-0.1, -2.0], "strain_along_the_normal_percent": 0.4, "least_angle_between_its_closest_rows_and_those_of_the_crystal_below_deg": 5}, "atoms_added_to_the_lower_and_the_upper_lead's_perfect_face": [0, 0]}, "resistance": {"by_method": {"r²SCAN": {"specific_resistance_fOhm_m2": 3.38, "conductance_per_fOhm_m2": 0.1918, "perfect_crystal's_ballistic_conductance_per_fOhm_m2": {"lower Ru": 1.67, "upper ZrSi": 0.326}, "percent_of_channels_reflected": {"lower Ru": 88.5, "upper ZrSi": 41.2}, "percent_that_must_reflect_for_want_of_a_channel_at_the_same_wavevector_of_this_cell": {"lower Ru": 81.0, "upper ZrSi": 2.0}, "change_in_the_resistance_on_every_other_k_point_percent": 2.9}, "PBEsol": {"specific_resistance_fOhm_m2": 3.29, "conductance_per_fOhm_m2": 0.1971, "perfect_crystal's_ballistic_conductance_per_fOhm_m2": {"lower Ru": 1.66, "upper ZrSi": 0.338}, "percent_of_channels_reflected": {"lower Ru": 88.1, "upper ZrSi": 41.6}, "percent_that_must_reflect_for_want_of_a_channel_at_the_same_wavevector_of_this_cell": {"lower Ru": 80.0, "upper ZrSi": 0.0}, "change_in_the_resistance_on_every_other_k_point_percent": 4.4}, "LAK": {"specific_resistance_fOhm_m2": 3.41, "conductance_per_fOhm_m2": 0.1905, "perfect_crystal's_ballistic_conductance_per_fOhm_m2": {"lower Ru": 1.68, "upper ZrSi": 0.324}, "percent_of_channels_reflected": {"lower Ru": 88.7, "upper ZrSi": 41.2}, "percent_that_must_reflect_for_want_of_a_channel_at_the_same_wavevector_of_this_cell": {"lower Ru": 81.0, "upper ZrSi": 1.0}, "change_in_the_resistance_on_every_other_k_point_percent": 2.5}}, "range_across_methods_as_percent_of_their_mean": 3.6, "what_it_adds_to_a_via_of_10_by_10_nm_in_r²SCAN_ohm": 33.8, "specific_resistance_if_the_join_scattered_every_electron_at_random_from_r²SCAN's_leads_fOhm_m2": 1.83}, "adhesion": {"lower Ru | upper ZrSi": {"work_of_adhesion_J_m2": {"r²SCAN": 3.54, "PBEsol": 3.82, "RPBE": 3.0}, "work_functions_of_the_parted_faces_in_r²SCAN_eV": {"lower half": 4.91, "upper half": 3.05}}}, "other_low_forms": [{"r²SCAN_energy_over_the_given_form_J_m2": 0.009, "r²SCAN_specific_resistance_fOhm_m2": 3.32, "doubts": ["Some of these results are doubtful; see the notes after them."], "notes_on_the_results": {"doubts": ["In r²SCAN: a crystal's potential in the slab strays from its bulk's by over 0.15 eV somewhere, so the slab may be too short."]}}], "with_copper_for_comparison": {"Cu(111) | Ru(0001)": {"specific_resistance_fOhm_m2": {"r²SCAN": 1.05, "PBEsol": 1.06, "LAK": 1.04}, "work_of_adhesion_J_m2": {"r²SCAN": 3.33, "PBEsol": 3.56, "RPBE": 2.57}}, "Cu(111) | Zr-terminated ZrSi(010)": {"specific_resistance_fOhm_m2": {"r²SCAN": 3.98, "PBEsol": 3.89, "LAK": 3.99}, "work_of_adhesion_J_m2": {"r²SCAN": 2.49, "PBEsol": 2.73, "RPBE": 1.94}}}, "bonds_and_charges_in_r²SCAN": {"lower Ru | upper ZrSi": {"spacing_of_the_two_first_layers_A": 2.22, "their_ranges_of_heights_A": [0.68, 0.49], "pairs_of_the_two_materials": {"Ru-Si": {"shortest_A": 2.45, "within_3.07_A": {"per_nm2": 11.3, "mean_A": 2.68}}, "Ru-Zr": {"shortest_A": 2.49, "within_3.48_A": {"per_nm2": 27.8, "mean_A": 3.01}}}, "atoms_at_the_interface": {"lower Ru": {"Ru": {"atoms": 15, "mean_bader_charge_e": -0.25}}, "upper ZrSi": {"Zr": {"atoms": 7, "mean_bader_charge_e": 1.44}, "Si": {"atoms": 2, "mean_bader_charge_e": -0.58}}}}, "the leads' deeper relaxed planes": {"lower Ru": {"Ru": {"atoms": 30, "mean_bader_charge_e": 0.01}}, "upper ZrSi": {"Si": {"atoms": 14, "mean_bader_charge_e": -1.36}, "Zr": {"atoms": 14, "mean_bader_charge_e": 1.33}}}, "net_bader_charge_e_per_nm2": {"lower Ru": -3.5, "upper ZrSi": 3.5}}, "notes": ["r²SCAN found moments of up to 0.3 μB in the upper half, counting the slab's far faces. The other methods' single points lost them, so those moments may be an artefact of r²SCAN."], "structure": {"about": "The relaxed slab. Its first 30 atoms and its next 28 are perfect crystal, which the lower and the upper lead continue.", "cell_A": [[8.268, 0.0, 0.0], [1.5078, 11.7432, 0.0], [0.0, 0.0, 35.0]], "atoms_A": [["Ru", -0.002, -0.003, 8.618], ["Ru", 6.914, 2.346, 8.618], ["Ru", 5.562, 4.694, 8.618], ["Ru", 4.21, 7.043, 8.618], ["Ru", 2.858, 9.392, 8.618], ["Ru", 2.754, -0.003, 8.618], ["Ru", 1.402, 2.346, 8.618], ["Ru", 8.318, 4.694, 8.618], ["Ru", 6.966, 7.043, 8.618], ["Ru", 5.614, 9.392, 8.618], ["Ru", 5.51, -0.003, 8.618], ["Ru", 4.158, 2.346, 8.618], ["Ru", 2.806, 4.694, 8.618], ["Ru", 1.454, 7.043, 8.618], ["Ru", 8.37, 9.392, 8.618], ["Ru", 2.879, 10.963, 6.5], ["Ru", 8.287, 1.569, 6.5], ["Ru", 6.935, 3.917, 6.5], ["Ru", 5.583, 6.266, 6.5], ["Ru", 4.231, 8.614, 6.5], ["Ru", 5.635, 10.963, 6.5], ["Ru", 2.775, 1.569, 6.5], ["Ru", 1.423, 3.917, 6.5], ["Ru", 8.339, 6.266, 6.5], ["Ru", 6.987, 8.614, 6.5], ["Ru", 8.391, 10.963, 6.5], ["Ru", 5.531, 1.569, 6.5], ["Ru", 4.179, 3.917, 6.5], ["Ru", 2.827, 6.266, 6.5], ["Ru", 1.475, 8.614, 6.5], ["Si", 4.674, 7.019, 24.468], ["Si", 8.002, 5.342, 24.468], ["Si", 3.062, 3.664, 24.468], ["Si", 6.39, 1.987, 24.468], ["Si", 1.451, 0.309, 24.468], ["Si", 6.286, 10.375, 24.468], ["Si", 1.346, 8.697, 24.468], ["Zr", 7.144, 7.858, 25.151], ["Zr", 2.204, 6.181, 25.151], ["Zr", 5.532, 4.503, 25.151], ["Zr", 0.592, 2.825, 25.151], ["Zr", 3.921, 1.148, 25.151], ["Zr", 8.756, 11.213, 25.151], ["Zr", 3.816, 9.536, 25.151], ["Zr", 4.674, 7.019, 27.23], ["Zr", 8.002, 5.342, 27.23], ["Zr", 3.062, 3.664, 27.23], ["Zr", 6.39, 1.987, 27.23], ["Zr", 1.451, 0.309, 27.23], ["Zr", 6.286, 10.375, 27.23], ["Zr", 1.346, 8.697, 27.23], ["Si", 7.144, 7.858, 27.912], ["Si", 2.204, 6.181, 27.912], ["Si", 5.532, 4.503, 27.912], ["Si", 0.592, 2.825, 27.912], ["Si", 3.921, 1.148, 27.912], ["Si", 8.756, 11.213, 27.912], ["Si", 3.816, 9.536, 27.912], ["Ru", 2.9, 10.923, 14.876], ["Ru", 8.284, 1.57, 14.934], ["Ru", 6.954, 3.901, 14.941], ["Ru", 5.672, 6.24, 14.958], ["Ru", 4.193, 8.691, 15.066], ["Ru", 5.589, 11.036, 14.899], ["Ru", 2.779, 1.613, 14.988], ["Ru", 1.411, 3.928, 14.938], ["Ru", 8.357, 6.317, 14.864], ["Ru", 7.029, 8.584, 15.095], ["Ru", 8.5, 11.009, 15.412], ["Ru", 5.478, 1.528, 14.872], ["Ru", 4.185, 3.885, 14.874], ["Ru", 2.722, 6.298, 15.191], ["Ru", 1.483, 8.642, 14.735], ["Ru", 9.76, 11.729, 12.862], ["Ru", 6.891, 2.325, 12.847], ["Ru", 5.57, 4.714, 12.832], ["Ru", 4.195, 7.054, 12.96], ["Ru", 2.888, 9.395, 12.777], ["Ru", 2.737, 0.008, 12.814], ["Ru", 1.404, 2.351, 12.887], ["Ru", 8.321, 4.707, 12.829], ["Ru", 6.957, 7.066, 12.854], ["Ru", 5.624, 9.376, 12.935], ["Ru", 7.036, 11.718, 12.851], ["Ru", 4.145, 2.345, 12.807], ["Ru", 2.807, 4.733, 12.874], ["Ru", 1.48, 7.014, 12.806], ["Ru", 8.318, 9.429, 12.854], ["Ru", 2.881, 10.971, 10.726], ["Ru", 8.288, 1.571, 10.737], ["Ru", 6.942, 3.912, 10.737], ["Ru", 5.574, 6.276, 10.74], ["Ru", 4.26, 8.602, 10.747], ["Ru", 5.638, 10.954, 10.738], ["Ru", 2.764, 1.574, 10.733], ["Ru", 1.432, 3.92, 10.743], ["Ru", 8.334, 6.269, 10.731], ["Ru", 6.979, 8.621, 10.739], ["Ru", 8.395, 10.967, 10.74], ["Ru", 5.53, 1.562, 10.726], ["Ru", 4.176, 3.929, 10.732], ["Ru", 2.853, 6.273, 10.736], ["Ru", 1.462, 8.616, 10.73], ["Zr", 1.358, 8.675, 17.227], ["Zr", 4.68, 7.066, 17.287], ["Zr", 8.016, 5.341, 17.285], ["Zr", 3.048, 3.672, 17.318], ["Zr", 6.397, 1.968, 17.281], ["Zr", 1.428, 0.303, 17.272], ["Zr", 6.292, 10.339, 17.279], ["Si", 3.811, 9.541, 17.852], ["Si", 7.16, 7.857, 17.883], ["Si", 2.246, 6.17, 17.903], ["Si", 5.525, 4.531, 16.823], ["Si", 0.583, 2.828, 16.982], ["Si", 3.898, 1.149, 17.793], ["Si", 8.746, 11.192, 17.911], ["Si", 3.022, 7.866, 19.476], ["Si", 6.318, 6.149, 19.424], ["Si", 1.391, 4.465, 19.431], ["Si", 4.737, 2.859, 19.397], ["Si", 8.068, 1.176, 19.412], ["Si", 4.62, 11.216, 19.455], ["Si", 7.948, 9.532, 19.479], ["Zr", 5.485, 8.699, 20.146], ["Zr", 8.812, 7.012, 20.136], ["Zr", 3.867, 5.346, 20.159], ["Zr", 7.198, 3.664, 20.116], ["Zr", 2.265, 1.978, 20.131], ["Zr", 5.574, 0.318, 20.138], ["Zr", 2.151, 10.375, 20.139], ["Zr", 3.013, 7.855, 22.228], ["Zr", 6.345, 6.182, 22.228], ["Zr", 1.401, 4.509, 22.219], ["Zr", 4.724, 2.821, 22.221], ["Zr", 8.051, 1.144, 22.212], ["Zr", 4.62, 11.216, 22.229], ["Zr", 7.951, 9.536, 22.225], ["Si", 5.482, 8.697, 22.905], ["Si", 8.811, 7.02, 22.901], ["Si", 3.876, 5.338, 22.904], ["Si", 7.198, 3.663, 22.883], ["Si", 2.251, 1.989, 22.893], ["Si", 5.584, 0.31, 22.9], ["Si", 2.151, 10.375, 22.901]]}, "run_times": ["r²SCAN relaxation of a bulk crystal, in our DFT code (2 atoms): 7 s on 8 vCPUs (AMD EPYC).", "r²SCAN relaxation of a bulk crystal, in our DFT code (4 atoms): 19 s on 16 vCPUs (Intel Xeon).", "r²SCAN relaxation of the bulk crystals on their common plane lattice, in our DFT code (4 atoms): 134 s on 16 vCPUs (Intel Xeon).", "search for the stack's forms with the learned potentials PET-MAD-XS and PET-MAD, 2 runs (145 atoms): 840 to 947 s each on 16 vCPUs (AMD EPYC, Intel Xeon).", "r²SCAN relaxation of the stack, in our DFT code, 6 runs (142 to 145 atoms): 668 to 1,579 s each on 32 vCPUs (AMD EPYC, AMD EPYC 9755, Intel Xeon).", "r²SCAN single point of a strained bulk crystal, in our DFT code, 2 runs (2 to 4 atoms): 44 to 59 s each on 16 vCPUs (AMD EPYC).", "r²SCAN single point, in our DFT code, 2 runs (145 atoms): 75 to 77 s each on one H100.", "r²SCAN relaxation of one of the parted halves, in our DFT code, 2 runs (70 to 75 atoms): 180 to 238 s each on 16 vCPUs (AMD EPYC, Intel Xeon).", "r²SCAN single point, in our DFT code, 2 runs (70 to 75 atoms): 3,384 to 3,444 s each on 16 vCPUs (Intel Xeon).", "PBEsol relaxation of a bulk crystal, in our DFT code (2 atoms): 10 s on 8 vCPUs (AMD EPYC).", "PBEsol relaxation of a bulk crystal, in our DFT code (4 atoms): 15 s on 16 vCPUs (AMD EPYC).", "PBEsol single point, in our DFT code, 2 runs (70 to 75 atoms): 289 to 705 s each on 16 vCPUs (AMD EPYC, Intel Xeon).", "RPBE relaxation of a bulk crystal, in our DFT code (2 atoms): 7 s on 8 vCPUs (AMD EPYC).", "RPBE relaxation of a bulk crystal, in our DFT code (4 atoms): 43 s on 16 vCPUs (Intel Xeon).", "RPBE single point, in our DFT code, 2 runs (70 to 75 atoms): 206 to 1,325 s each on 16 vCPUs (AMD EPYC, Intel Xeon).", "PBEsol single point, in our DFT code (145 atoms): 37 s on one H100.", "RPBE single point, in our DFT code (145 atoms): 41 s on one H100.", "r²SCAN transmission in our DFT code, 2 runs (297 atoms): 183 to 184 s each on one H100.", "PBEsol transmission in our DFT code (297 atoms): 164 s on one H100.", "LAK transmission in our DFT code (297 atoms): 216 s on one H100."]}